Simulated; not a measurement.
{"formula": "LiCu3TiS4", "space_group": "P-43m", "property": "relaxed structure and ground state", "method": {"name": "AM05", "program": "VASP 6.6.1", "in_general": "The crystal is relaxed with density functional theory in VASP, a plane-wave PAW code, using AM05, a GGA functional, with spin. DFT starts from a learned potential's guess (PET-MAD or PET-OMat) where that lies near the starting structure, and from the starting structure too where the guess goes far. A few collinear magnetic orders are tried wherever a moment survives, and the relaxation keeps the starting symmetry unless such an order lowers it. All this is at 0 K, for perfectly ordered crystals, without zero-point energy, spin–orbit coupling, a Hubbard U or long-range dispersion forces. VASP gives the energies, forces and stresses, and our own optimiser moves the atoms and the cell, with the stress corrected for the finite cutoff."}, "values": {"volume_Å3_per_atom": 17.87, "density_g_per_cm3": 3.86, "band_gap_eV": 1.57, "least_direct_gap_eV": 1.99, "magnetic_order": "none"}, "structure": {"cell": {"a": 5.438}, "sites": [["Li", "1a", 0, 0, 0], ["Cu", "3c", 0, 0.5, 0.5], ["Ti", "1b", 0.5, 0.5, 0.5], ["S", "4e", 0.2601, 0.2601, 0.2601]], "relaxed_in": "AM05", "starting_structure": "a calculated one, made by putting other elements into a structure from the Materials Project or the Crystallography Open Database and relaxing it with the learned potential PET-OMat", "before_relaxation": {"space_group": "P-43m", "cell": {"a": 5.496}, "sites": [["Li", "1a", 0, 0, 0], ["Cu", "3c", 0, 0.5, 0.5], ["Ti", "1b", 0.5, 0.5, 0.5], ["S", "4e", 0.2599, 0.2599, 0.2599]]}}, "notes_on_the_results": {"notes": ["Relaxed LiCu₃TiS₄: space group P-43m, 9 atoms in the primitive cell, 17.87 Å³ per atom, 3.86 g/cm³", "Neighbours: Li has 4 S at 2.45 Å [LiS₄ tetrahedron]. Cu has 4 S at 2.32 Å and 2 Ti at 2.72 Å [CuS₄ tetrahedron, angles 105 to 112°]. Ti has 4 S at 2.26 Å and 6 Cu at 2.72 Å [TiS₄ tetrahedron]. S has 1 Ti at 2.26 Å, 3 Cu at 2.32 Å and 1 Li at 2.45 Å. The shortest Li–Cu distance is 3.85 Å and Cu–Cu 3.85 Å.", "Elemental S couldn't be calculated in AM05, so there is no formation energy.", "Magnetism: no moments survive from a start with parallel spins.", "Band gap (AM05): 1.57 eV, indirect, from R to X. The least direct gap is 1.99 eV, at a point near k = (0.5, 0.5, 0.28). Here k is in the reciprocal axes of the conventional cell."]}, "run_times": {"this_calculation": ["The learned potential PET-MAD, first guess at the structure, which DFT may not use (9 atoms): 12 s on 4 vCPUs (AMD EPYC).", "VASP, AM05 single point, 2 runs (9 atoms): 24 s (128 k-points) and 30 s (32 k-points, spin-polarised, light settings) on 16 vCPUs (AMD EPYC).", "The learned potential PET-OMat, finite-difference Hessian to precondition DFT's relaxation (9 atoms): 12 s on 4 vCPUs (AMD EPYC).", "VASP, AM05 relaxation (9 atoms, 32 k-points, 3 steps): 37 s on 16 vCPUs (AMD EPYC).", "VASP, AM05 single point with band energies (9 atoms, 54 k-points, bands at 107 k-points): 1.9 min on 16 vCPUs (AMD EPYC).", "Together these used 56 vCPU-minutes."]}}